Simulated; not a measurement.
{"formula": "BaSr2Mn2Si4O14", "space_group": "C2", "property": "piezoelectric response", "method": {"name": "r²SCAN+U (U = 1.7 eV on Mn), from the Berry phases and stresses of strained cells, the Born charges and the vibrations at Γ, at 0 K, with those charges from Berry phases, and with the electronic permittivity in HSE06, in its magnetic order", "program": "dft", "known_error": "In our tests of r²SCAN on three crystals like wurtzite, d₃₃ was 2 to 20% from the measured one, and a soft crystal's coefficients, or those whose electrons' and atoms' parts largely cancel, can be much further off; none of those tests was on a magnet."}, "notes": ["Perturbation theory here doesn't take r²SCAN with spin, so the electronic permittivity, on which k² and g rest in part, is HSE06's. In our tests HSE06's electronic permittivity was 5% below the measured one in MnO, and 7 to 25% below PBEsol+U's in four oxides.", "The coefficients are the independent ones of one domain, in Voigt's notation, with x along a and y in the plane of a and b. e is for a held strain, and d for a free crystal.", "The remaining notes are on the crystal's structure and ground state.", "In our tests on oxides, the gap in r²SCAN with a U missed measured ones by 0.5 eV on average, and was about as often too wide as too narrow.", "r²SCAN+U can choose the wrong magnetic order, or give one to a crystal that really has none."], "caution": "The crystal's structure or ground state is in some doubt; see the notes after the results.", "values": {"largest_longitudinal_e_C_per_m2": 0.47, "largest_longitudinal_d_pC_per_N": 12.3, "largest_shear_d_pC_per_N": 30.2, "size_of_hydrostatic_d_pC_per_N": 1.1, "largest_longitudinal_g_mV_m_per_N": 139, "largest_thickness_coupling_k2_percent": 1.7, "largest_shear_thickness_coupling_k2_percent": 12.7, "largest_clamped_film_e31f_C_per_m2": 0.94, "largest_harvesting_figure_GPa": 10.6, "e_C_per_m2": {"e14": -0.02, "e16": 0.35, "e21": 0.34, "e22": -0.15, "e23": 0.11, "e25": -0.09, "e34": -0.01, "e36": -0.41}, "d_pC_per_N": {"d14": -2.2, "d16": 22.9, "d21": 2.4, "d22": -1.6, "d23": 0.4, "d25": -1.6, "d34": 1.9, "d36": -26.6}, "elastic_constants_GPa": {"C11": 182, "C12": 72.4, "C13": 62.1, "C22": 215, "C23": 62.0, "C33": 175, "C44": 57.7, "C55": 59.5, "C66": 15.8, "C15": -2.9, "C25": -5.8, "C35": -1.0, "C46": 4.6}}, "structure": {"cell": {"a": 14.665, "b": 7.789, "c": 5.165, "beta": 93.33}, "sites": [["Ba", "2a", 0, 0.0032, 0], ["Sr", "4c", 0.2039, 0.3246, 0.9814], ["Mn", "2a", 0, 0.53, 0], ["Mn", "2b", 0, 0.3366, 0.5], ["Si", "4c", 0.1309, 0.6532, 0.462], ["Si", "4c", 0.1742, 0.0303, 0.5141], ["O", "4c", 0.0599, 0.3533, 0.1929], ["O", "4c", 0.0621, 0.7055, 0.221], ["O", "4c", 0.0966, 0.146, 0.6347], ["O", "4c", 0.099, 0.5141, 0.6688], ["O", "4c", 0.1623, 0.8306, 0.6236], ["O", "4c", 0.184, 0.0348, 0.2088], ["O", "4c", 0.2272, 0.5886, 0.3301]], "relaxed_in": "r²SCAN+U (U = 1.7 eV on Mn)", "starting_structure": "a measured one from the Crystallography Open Database"}, "ground_state": {"method": "r²SCAN+U", "program": "dft", "energy_above_hull_meV_per_atom": 0, "magnetic_order": "ferromagnetic", "kind_of_order_is_decided_in_this_method": false}, "notes_on_the_results": {"notes": ["The longitudinal e is largest in size along (x, y, z) = (−0.77, 0.55, 0.34), at +0.47 C/m². Of that, −0.05 comes from the electrons with the atoms held, and +0.52 from the atoms' shifts.", "A plate's most nearly longitudinal thickness vibration has a coupling k² of up to 1.7%, with the plate's normal along (x, y, z) = (−0.76, 0.58, 0.29). Along it, the static permittivity with the cell held is 8.8, and the stiffness against stretching is 155 GPa. A shear thickness vibration's k² is up to 12.7%, with the normal along (x, y, z) = (−0.96, 0.00, 0.27). Its motion is along (x, y, z) = (0.00, 1.00, 0.00), with an e of 0.44 C/m² in size and a stiffness at zero field of 16.5 GPa. The static permittivity along that normal is 9.0.", "In a film that its substrate holds in the plane, the transverse coefficient e₃₁,f, which is the charge on its faces for a stretch in the plane, is up to 0.94 C/m² in size, with the film's normal along (x, y, z) = (−0.83, 0.29, 0.48). With that normal, e₃₁,f is −0.94 C/m² for a stretch along (x, y, z) = (0.44, 0.86, 0.24), against +0.04 for one across that. Of the −0.94, +0.14 comes from the electrons with the atoms held, and −1.08 from the atoms' shifts. The harvesting figure e₃₁,f²/ε is up to 10.6 GPa, with the normal along (x, y, z) = (−0.82, 0.30, 0.48), where the film's relative permittivity is 9.4.", "In size, the largest longitudinal d is 12.3 pC/N, along (x, y, z) = (−0.74, 0.56, 0.37). The largest voltage coefficient g of a plate with electrodes on its faces, which is d over the free crystal's permittivity, both along its normal, is 139 mV m/N, along (x, y, z) = (−0.74, 0.59, 0.33). The largest shear coefficient of any cut is 30.2 pC/N in size, with the field along (x, y, z) = (−0.89, 0.00, 0.45), and the shear in a plane that contains the field. The hydrostatic coefficient, which is the polarisation that an equal pressure on all sides gives, is 1.1 pC/N in size. For a field along the polar axis, in whichever sense gives the larger result, the least of the three principal strain coefficients is −1.6 pC/N.", "For comparison, the crystal was relaxed again and calculated wholly in PBEsol, with a U of 3.9 eV on Mn. Its volume there is 0.8% smaller. That gives a largest longitudinal e of 0.45 C/m² and d of 18.8 pC/N, though a small error in the forces would change that d by more than a quarter. That relaxation, and any run in PBEsol with phonons or Berry phases, count in this record's times, but not in its values.", "The remaining notes are on the crystal's structure and ground state.", "The magnetic order is undecided, since the lowest states are too close to rank with confidence."]}, "run_times": {"this_property": ["r²SCAN+U finite-difference Γ-point phonons with their ground state (23 atoms, 60 k-points, spin-polarised): 41 min on 16 vCPUs (AMD EPYC).", "r²SCAN+U single point with Berry-phase polarisation, 79 runs (23 atoms, spin-polarised): from 62 s (80 k-points) to 2.4 min (96 k-points) on 16 vCPUs (AMD EPYC), summing to 2.4 h.", "HSE06 single point (23 atoms, 18 k-points, spin-polarised): 2.9 min on 16 vCPUs (AMD EPYC).", "HSE06 DFPT permittivity and Born charges with their ground state (23 atoms, 18 k-points, spin-polarised): 14 min on 32 vCPUs (AMD EPYC).", "PBEsol+U single point, 4 runs (23 atoms, spin-polarised): from 17 s (24 k-points, light settings) to 26 s (36 k-points) on 4 vCPUs (AMD EPYC), summing to 85 s.", "PBEsol+U single point (23 atoms, 147 k-points, spin-polarised): 29 s on 16 vCPUs (AMD EPYC).", "PBEsol+U search for the lowest filling of the orbitals, 2 runs (23 atoms, 9 k-points, spin-polarised, light settings): 12 to 16 s each on 4 vCPUs (AMD EPYC).", "PBEsol+U relaxation (23 atoms, 36 k-points, spin-polarised, 6 steps): 22 s on 16 vCPUs (AMD EPYC).", "PBEsol+U single point with band energies, 3 runs (23 atoms, 147 k-points, spin-polarised): from 29 s (bands at 15 k-points) to 47 s (bands at 79 k-points) on 16 vCPUs (AMD EPYC), summing to 1.8 min.", "PBEsol+U DFPT Γ-point phonons, permittivity and Born charges with their ground state (23 atoms, 60 k-points, 72-point k-mesh for the field's response in a reduced basis, spin-polarised): 33 min on 16 vCPUs (AMD EPYC).", "PBEsol+U single point with Berry-phase polarisation, 9 runs (23 atoms, 175 k-points, spin-polarised): 86 s to 3.4 min each on 16 vCPUs (AMD EPYC), summing to 22 min.", "Together these used 74 vCPU-hours."]}}